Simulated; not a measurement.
{"formula": "Mg2RuGe2", "space_group": "C2/m", "property": "relaxed structure and formation energy", "method": {"name": "r²SCAN", "program": "dft", "known_error": "On alloys and other crystals with few anions or none in our tests, it missed measured formation enthalpies by 0.05 eV per atom and volumes by 1.5% on average. Its competing phases and elements may have used any of our builds. Put on one zero, their energies agreed within 0.13 meV per atom in nine of ten, but about one magnetic run in fifty ended in another state."}, "notes": ["A learned potential took the relaxation's first steps, and DFT finished it. No distortion of lower symmetry was looked for, except any that an order of spins or orbitals brings, so the crystal may be unstable against one.", "The hull is built from a list of measured and predicted phases of these elements, in the same method. Most of those were relaxed by a learned potential and then loosely by DFT, which in a few left the potential's cell as it was.", "In our tests the cohesive energies of 22 transition metals missed by 0.4 eV per atom on average, and a compound carries its elements' errors in proportion.", "The states at the Fermi level are averaged over about 0.1 eV.", "A label such as Mg1 counts that element's sites, in the structure's order.", "The formation energy is relative to hcp Mg, hcp Ru and diamond Ge.", "Our list of phases has no other structure of this formula, so none was compared."], "structure": {"cell": {"a": 10.014, "b": 4.138, "c": 9.787, "beta": 117.9}, "sites": [["Mg", "4i", 0.0051, 0, 0.176], ["Mg", "4i", 0.19, 0, 0.6118], ["Ru", "4i", 0.2772, 0, 0.1338], ["Ge", "4i", 0.3572, 0, 0.9332], ["Ge", "4i", 0.4863, 0, 0.6214]], "relaxed_in": "r²SCAN", "before_relaxation": {"source": "a calculated one from the Open Quantum Materials Database", "space_group": "C2/m", "cell": {"a": 9.998, "b": 4.163, "c": 9.863, "beta": 117.09}, "sites": [["Mg", "4i", 0.0048, 0, 0.1751], ["Mg", "4i", 0.1892, 0, 0.6137], ["Ru", "4i", 0.2799, 0, 0.1385], ["Ge", "4i", 0.3568, 0, 0.9332], ["Ge", "4i", 0.4821, 0, 0.6203]]}}, "values": {"formation_energy_eV_per_atom": -0.271, "energy_above_hull_meV_per_atom": 80, "cohesive_energy_eV_per_atom": 3.77, "band_gap_eV": 0.0, "states_at_fermi_level_per_eV_per_atom": 0.41, "unenhanced_sommerfeld_coefficient_mJ_per_K2_per_mol_of_atoms": 0.96, "density_g_per_cm3": 5.47, "volume_Å3_per_atom": 17.92, "magnetic_order": "none", "dimensions_of_bonding": 3, "is_polar": false, "nearest_neighbours_Å": {"Ru–Ge": 2.39, "Mg–Ge": 2.79}, "neighbours": {"Mg1": "7 Ge at 2.84 to 3.27 Å, 4 Ru (1 at 2.94, 2 at 2.96 and 1 at 3.03 Å) and 4 Mg (1 at 3.40, 1 at 3.45 and 2 at 3.46 Å)", "Mg2": "6 Ge at 2.79 to 2.97 Å, 2 Ru at 3.13 Å and 6 Mg at 3.39 to 3.60 Å", "Ru": "4 Ge (2 at 2.39, 1 at 2.44 and 1 at 2.46 Å), 6 Mg at 2.94 to 3.13 Å and 2 Ru at 3.18 Å", "Ge1": "3 Ru (2 at 2.39 and 1 at 2.44 Å), 1 Ge at 2.53 Å and 5 Mg (1 at 2.79, 2 at 2.95 and 2 at 2.97 Å) [1 more Mg at 3.27 Å]", "Ge2": "1 Ru at 2.46 Å, 1 Ge at 2.52 Å (Ru–Ge–Ge 116°) and 7 Mg at 2.84 to 2.97 Å"}, "lowest_mixture_of_other_formulas": [{"formula": "Mg2Ge", "space_group": "Fm-3m", "share_of_atoms": 0.45, "formation_energy_eV_per_atom": -0.351, "structure_is_from": "the Materials Project"}, {"formula": "MgRuGe", "space_group": "P4/nmm", "share_of_atoms": 0.3, "formation_energy_eV_per_atom": -0.371, "structure_is_from": "OQMD"}, {"formula": "Ru2Ge3", "space_group": "Pbcn", "share_of_atoms": 0.25, "formation_energy_eV_per_atom": -0.326, "structure_is_from": "the Materials Project"}], "energy_above_that_mixture_meV_per_atom": 80}, "notes_on_the_results": {"notes": ["No lower state came from starting with parallel or opposed spins."]}, "run_times": {"relaxation_and_ground_state": ["The learned potential PET-MAD, first guess at the structure, which DFT may not use (10 atoms): 11 s on 4 vCPUs (AMD EPYC).", "r²SCAN single point, 3 runs (10 atoms): from 12 s (200 k-points, light settings) to 16 s (64 k-points, spin-polarised) on 4 vCPUs (AMD EPYC), summing to 43 s.", "r²SCAN single point, 8 runs: from 9 s (10 atoms, 200 k-points, spin-polarised, light settings) to 17 s (20 atoms, 120 k-points, spin-polarised, light settings) on 16 vCPUs (AMD EPYC), summing to 1.7 min.", "r²SCAN relaxation, 2 runs (10 atoms): 13 s (240 k-points, 6 steps) and 18 s (540 k-points, 4 steps) on 16 vCPUs (AMD EPYC).", "r²SCAN single point with band energies (10 atoms, 288 k-points, bands at 346 k-points): 13 s on 16 vCPUs (AMD EPYC).", "Together these used 42 vCPU-minutes."]}}